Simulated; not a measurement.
{"formula": "AcRuAsH", "space_group": "P4/nmm", "property": "orbital make-up of the electronic states", "method": {"name": "r²SCAN, with Löwdin's projections of the states", "program": "our DFT code", "known_error": "In our tests on 61 crystals, our DFT code and VASP agreed within 0.05 eV on a centre and 1 point on a share nine times in ten, but another choice of orbitals often changes a share by 10 to 60% of itself, and typically moves a centre by 0.1 eV, or by 0.3 for an early metal's d and 0.7 for a metal's p."}, "notes": ["Our DFT code projects the states on free atoms' orbitals, made orthogonal by Löwdin's method, and our own script averages over energy, so counts and shares are approximate.", "A shell's centre is the mean energy of the middle 80% of its filled states, over all its element's atoms, and its marks are the means around their 10% and 90% points. Its count includes its share of the bonds, so a formally empty shell has one too.", "Energies are from the Fermi level, and states are counted down to −12 eV, or −17 for Ac 6d, As 4s and As 4p. A shell may have gaps between its marks, so its centre is a mean and needn't be a level. Weight in a distant band can pull a mark far out, and the centre too.", "Densities of states are of both spins, and are converged to about 5%, except beside narrow peaks and in dips. Those at the Fermi level are averaged over about 0.1 eV, so beside a steep edge they take in its tail.", "The rest of the states lies in shells that aren't named, such as most elements' outer s, or in no orbital, as between the atoms. Most metals' empty p shells aren't projected on, so their neighbours' counts and shares take in part of that weight.", "The d shell of Ac is wide enough to take in part of the neighbours' states, so its weight in the filled states and at the Fermi level can be too high.", "The f shell of Ac is empty in the free atom, so its count is mixed in from other states, and its weight in the filled states and at the Fermi level depends much on the projection.", "The values leave out spin–orbit coupling."], "structure": {"origin_choice": 2, "cell": {"a": 4.231, "c": 8.301}, "sites": [["Ac", "2c", 0.25, 0.25, 0.321], ["Ru", "2a", 0.75, 0.25, 0], ["As", "2c", 0.25, 0.25, 0.8486], ["H", "2b", 0.75, 0.25, 0.5]], "relaxed_in": "r²SCAN", "starting_structure": "a calculated one from the Alexandria database"}, "values": {"filled_shells": {"Ac 6d": {"electrons_per_atom": 2.0, "centre_eV": null, "lower_mark_eV": null, "upper_mark_eV": -0.3}, "Ac 5f": {"electrons_per_atom": 0.4, "centre_eV": -3.22, "lower_mark_eV": -7.9, "upper_mark_eV": -0.6}, "Ru 4d": {"electrons_per_atom": 7.4, "centre_eV": -2.57, "lower_mark_eV": -5.1, "upper_mark_eV": -0.9}, "As 4s": {"electrons_per_atom": 1.4, "centre_eV": -11.93, "lower_mark_eV": -12.7, "upper_mark_eV": -9.2}, "As 4p": {"electrons_per_atom": 3.4, "centre_eV": -4.33, "lower_mark_eV": -5.9, "upper_mark_eV": -2.1}, "H 1s": {"electrons_per_atom": 1.1, "centre_eV": -4.39, "lower_mark_eV": -5.6, "upper_mark_eV": -3.2}}, "states_at_the_fermi_level_per_eV_per_atom": 0.44, "mean_states_per_eV_per_atom_in_ranges_from_the_fermi_level": {"−1.5 to 0 eV": 0.49, "−0.3 to 0 eV": 0.49, "0 to 0.3 eV": 0.39, "0 to 1.5 eV": 0.49}, "shares_at_the_fermi_level_percent": {"Ac 6d": 41, "Ru 4d": 33, "As 4p": 10, "Ac 5f": 7, "H 1s": 1, "As 4s": 1, "the rest": 6}, "states_at_the_fermi_level_per_eV_per_atom_of_its_element": {"Ac 6d": 0.73, "Ac 5f": 0.12, "Ru 4d": 0.59, "As 4s": 0.021, "As 4p": 0.19, "H 1s": 0.022}}, "ground_state": {"method": "r²SCAN", "program": "our DFT code", "energy_above_hull_meV_per_atom": 36, "magnetic_order": "none"}, "notes_on_the_results": {"notes": ["Part of Ac 6d lies far down, among the s bands, which pull its lower mark down to −9.2 eV, and can pull its centre too, which comes out at −3.50 eV, so neither is given as a value.", "Within 1.5 eV of the Fermi level the density of states, per eV and atom and averaged over about 0.1 eV, is highest (1.25) at +1.25 eV. It stays above half of that from +0.98 to +1.38 eV. Within 1.5 eV of the Fermi level it is lowest (0.10) at the upper end of that range."]}, "run_times": {"this_property": ["Our DFT code, r²SCAN single point with density of states (8 atoms, 405 k-points, 2,048-point k-mesh for the density of states): 25 s on 16 vCPUs (Intel Xeon)."]}}